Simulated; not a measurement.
{"formula": "MgRhGa2", "space_group": "Cmcm", "property": "electric field gradients and quadrupole couplings", "method": {"name": "r²SCAN", "program": "dft", "known_error": "In our tests on 74 crystals, 83 quadrupole couplings of various elements lay typically 10% from the measured ones, and within 25% four times in five, though small ones can be far off."}, "notes": ["The gradients are for atoms at rest. Vzz is the tensor's principal value of largest size. A coupling is the size of eQVzz/h, for the isotope's tabulated quadrupole moment Q (Stone, IAEA, INDC(NDS)-0833, 2021)."], "caution": "Some of these results are doubtful; see the notes after them.", "values": {"sites": {"Mg": {"Vzz_1e21_V_per_m2": -2.14, "asymmetry": 0.51, "isotope": "25Mg", "quadrupole_coupling_size_MHz": 10.3, "highest_NQR_line_MHz": 2.96}, "Rh": {"Vzz_1e21_V_per_m2": 5.3, "asymmetry": 0.78}, "Ga": {"Vzz_1e21_V_per_m2": -8.03, "asymmetry": 0.0, "Vzz_axis": "at 42° to its shortest bond (to Rh)", "isotope": "69Ga", "quadrupole_coupling_size_MHz": 33.2, "highest_NQR_line_MHz": 16.6}}}, "structure": {"cell": {"a": 3.118, "b": 9.789, "c": 8.272}, "sites": [["Mg", "4c", 0, 0.0435, 0.25], ["Rh", "4c", 0, 0.7679, 0.25], ["Ga", "8f", 0, 0.3619, 0.0312]], "relaxed_in": "r²SCAN", "starting_structure": "a calculated one from the Alexandria database"}, "ground_state": {"method": "r²SCAN", "program": "dft", "energy_above_hull_meV_per_atom": 44, "magnetic_order": "none"}, "notes_on_the_results": {"notes": ["Among the atoms of Ga, Vzz lies along 2 different directions.", "By Löwdin's projections, Ga's p orbital along the axis of Vzz holds 0.98 electrons, and the two across it 0.73 each on average. These counts move charge from anions to cations, so they compare only between sites with like neighbours, and to about 0.03 electron. In our tests such counts followed large changes of a gradient, but not always those of about 10%.", "At Mg and Rh, a coarser mesh of k-points may change the gradient by up to a quarter, or by 0.04 × 10²¹ V/m² where it is small.", "The remaining notes are on the crystal's structure and ground state.", "The crystal's relaxation moved far from the starting structure.", "The crystal lies 44 meV per atom above another structure of this formula, one built by analogy with a form of MgCoGa₂, in space group P2_1/c."]}, "run_times": {"this_property": ["r²SCAN single point with electric field gradients, 2 runs (8 atoms): 6 s (1,500 k-points) and 10 s (3,024 k-points) on 16 vCPUs (AMD EPYC).", "r²SCAN single point (8 atoms, 800 k-points): 48 s on 4 vCPUs (Intel Xeon).", "Together these used 7.5 vCPU-minutes."]}}